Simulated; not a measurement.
{"formula": "Sr3CaSb2S", "space_group": "Immm", "property": "dielectric response", "method": {"name": "r²SCAN perturbation theory for the field, and r²SCAN+rVV10 finite displacements for the vibrations, at 0 K", "program": "dft", "known_error": "In our tests against measurements, in r²SCAN, electronic permittivities of main-group and closed-shell compounds were typically 4% too high (65 crystals), and static ones over 40 were from 6 to 130% too high, the largest worst (8, mostly measured at room temperature)."}, "notes": ["In our tests on crystals that have gaps under 1.5 eV and no Pb or Bi, the electronic permittivity was up to 40% off.", "The indices and the reflectance, at normal incidence, hold well below the gap and above the vibrations, and the polarisability is by Clausius and Mossotti's relation. A single permittivity is a mean over directions, and the single index and the reflectance follow from the mean electronic permittivity. The principal indices are listed lowest first, and the birefringence is their spread.", "Tensors have x along a and y in the plane of a and b, and a Born tensor is that of the atom at its site's listed position, with a row for each direction of the field. An element's sites are numbered in the structure's order.", "The listed frequencies are harmonic, at Γ and transverse, with each degenerate set given once. Stability away from Γ wasn't calculated.", "The values leave out spin–orbit coupling.", "The remaining notes are on the crystal's structure and ground state.", "Without spin–orbit coupling, a narrow gap in r²SCAN+rVV10 of a compound of Sb, Te, Hg or Tl can be too wide as well as too narrow.", "With spin–orbit coupling a gap in r²SCAN+rVV10 is usually too narrow, so it needn't be nearer the real one than the gap without."], "caution": "Some of these results are doubtful; see the notes after them.", "structure": {"cell": {"a": 5.209, "b": 5.393, "c": 17.2}, "sites": [["Sr", "2a", 0, 0, 0], ["Sr", "4j", 0.5, 0, 0.3239], ["Ca", "2c", 0.5, 0.5, 0], ["Sb", "4j", 0.5, 0, 0.1327], ["S", "2d", 0.5, 0, 0.5]], "relaxed_in": "r²SCAN+rVV10", "starting_structure": "a calculated one from the Alexandria database"}, "values": {"static_permittivity": 50.8, "electronic_permittivity": 7.83, "ionic_permittivity": 43.0, "refractive_index": 2.8, "principal_refractive_indices": [2.713, 2.824, 2.855], "birefringence": 0.141, "reflectance_below_the_gap": 0.224, "electronic_polarisability_Å3_per_formula_unit": 40.1, "static_permittivity_tensor": [[44.6, 0, 0], [0, 93.1, 0], [0, 0, 14.8]], "electronic_permittivity_tensor": [[7.97, 0, 0], [0, 8.15, 0], [0, 0, 7.36]], "born_charges_e": [{"site": "Sr1", "mean": 2.26, "tensor": [[2.76, 0, 0], [0, 2.06, 0], [0, 0, 1.96]]}, {"site": "Sr2", "mean": 2.44, "tensor": [[2.38, 0, 0], [0, 2.5, 0], [0, 0, 2.44]]}, {"site": "Ca", "mean": 2.38, "tensor": [[2.24, 0, 0], [0, 2.91, 0], [0, 0, 1.98]]}, {"site": "Sb", "mean": -3.27, "tensor": [[-3.26, 0, 0], [0, -3.42, 0], [0, 0, -3.13]]}, {"site": "S", "mean": -2.98, "tensor": [[-3.26, 0, 0], [0, -3.13, 0], [0, 0, -2.55]]}], "infrared_active_frequencies_cm-1": [29, 34, 66, 70, 94, 117, 124, 130, 151, 174, 374, 394], "permittivity_that_each_adds": [24.8, 10.0, 3.0, 0.04, 1.89, 1.81, 0.4, 0.09, 0.0, 0.62, 0.15, 0.18], "other_optical_frequencies_cm-1": [45, 59, 65, 71, 110, 138], "highest_polar_longitudinal_frequency_cm-1": 407}, "ground_state": {"method": "r²SCAN+rVV10", "program": "dft", "energy_above_hull_meV_per_atom": 77, "magnetic_order": "none"}, "notes_on_the_results": {"notes": ["The least direct gap is only 1.37 eV in r²SCAN+rVV10, whose gaps are usually too narrow, so the electronic permittivity and the figures that grow with it may be too large. In our tests r²SCAN's ε∞ was 7% above measurement in GaAs, but 29% in Cu₂O, whose band edge has d states.", "Of the 43.0 that the ions add to the mean permittivity, 24.8 comes from the vibration at 29 cm⁻¹ (kinetic energy 63% Sr and 36% Sb) and 10.0 from that at 34 cm⁻¹ (77% Sr and 23% Sb). The polar vibrations' mean frequency, weighted by what each adds and taken over inverse squares, is 33 cm⁻¹.", "The lowest optical vibration's kinetic energy is 63% Sr and 36% Sb, and the highest one's 51% S and 49% Ca.", "The structure's symmetry forbids piezoelectricity."]}, "run_times": {"this_property": ["r²SCAN+rVV10 finite-difference Γ-point phonons with their ground state, 2 runs (7 atoms): 74 s (120 k-points) and 3.5 min (392 k-points) on 16 vCPUs (Intel Xeon).", "r²SCAN DFPT permittivity and Born charges with their ground state (7 atoms, 120 k-points, 540-point k-mesh for the density and further k-points of its own for the field's response): 56 s on 16 vCPUs (AMD EPYC).", "Together these used 91 vCPU-minutes."]}}